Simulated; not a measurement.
{"series": "AlN with 3 X on cation sites and 1 cation vacancy, in a cell of 48 formula units, as a film at -3% strain", "what_changes": "the element X", "about": "These values are gathered from the members' own records, and the series may have further members that aren't given here. A pair of members is compared in the methods that have both. The methods disagree on it if two put it in opposite orders, each by more than any stated margin, and it's otherwise too close to tell if one is within that margin. Signs are counted likewise. A percentage is null where the mean size is within the margin. Agreement between methods doesn't show that they're right.", "quantities": [{"quantity": "the wurtzite phase's gap, in eV", "methods_and_checks": ["DFT, from structures that the learned potential PET-MAD proposed. Each semilocal functional has its own relaxations, and any other method is a single point on those of r²SCAN+rVV10. A film is a bulk cell, strained from its own composition's stress-free wurtzite phase. The gap counts a defect's level. The nearest checks against measurements follow. The HSE06 gap, against AlScN, AlBN, AlYN and ZnMgO films: 12% off on 13 values (mark 10%); the changes are 39% off; 7 of 8 go the right way. This missed our marks."], "members": [{"member": "Hf", "r²SCAN+rVV10": 3.14, "r²SCAN": 3.17, "PBEsol": 2.62, "LDA": 2.6, "HSE06": 3.93}, {"member": "Zr", "r²SCAN+rVV10": 2.84, "r²SCAN": 2.85, "PBEsol": 2.39, "LDA": 2.37, "HSE06": 3.68}, {"member": "Si", "r²SCAN+rVV10": 3.4, "r²SCAN": 3.41, "PBEsol": 2.7, "LDA": 2.87, "HSE06": 4.16}], "agreement": {"margin": 0.03, "all methods": {"on_each_member's_sign": {"agree": 3, "disagree": 0}, "on_each_pair's_order": {"agree": 3, "disagree": 0}}, "r²SCAN against r²SCAN+rVV10": {"on_each_member's_sign": {"agree": 3, "disagree": 0}, "on_each_pair's_order": {"agree": 3, "disagree": 0}, "mean_difference": 0.0167, "mean_absolute_difference_as_percent_of_the_mean_size": 0.5, "mean_absolute_difference_in_changes_between_members_as_percent_of_their_mean_size": 3.6}, "PBEsol against r²SCAN+rVV10": {"on_each_member's_sign": {"agree": 3, "disagree": 0}, "on_each_pair's_order": {"agree": 3, "disagree": 0}, "mean_difference": -0.557, "mean_absolute_difference_as_percent_of_the_mean_size": 17.8, "mean_absolute_difference_in_changes_between_members_as_percent_of_their_mean_size": 44.6}, "LDA against r²SCAN+rVV10": {"on_each_member's_sign": {"agree": 3, "disagree": 0}, "on_each_pair's_order": {"agree": 3, "disagree": 0}, "mean_difference": -0.513, "mean_absolute_difference_as_percent_of_the_mean_size": 16.4, "mean_absolute_difference_in_changes_between_members_as_percent_of_their_mean_size": 12.5}, "HSE06 against r²SCAN+rVV10": {"on_each_member's_sign": {"agree": 3, "disagree": 0}, "on_each_pair's_order": {"agree": 3, "disagree": 0}, "mean_difference": 0.797, "mean_absolute_difference_as_percent_of_the_mean_size": 25.5, "mean_absolute_difference_in_changes_between_members_as_percent_of_their_mean_size": 14.3}}}, {"quantity": "the barrier to uniform reversal by the layered hexagonal structure, in meV per formula unit", "methods_and_checks": ["DFT, from structures that the learned potential PET-MAD proposed. Each semilocal functional has its own relaxations, and any other method is a single point on those of r²SCAN+rVV10. A film is a bulk cell, strained from its own composition's stress-free wurtzite phase. A barrier is its top over the starting state, so it leaves out the larger climb from any lower structure on the way. Barriers have no measured values. The nearest checks against measurements follow, for r²SCAN+rVV10. The steepest slope of a uniform reversal's energy against its polarisation, in stress-free cells, against alloy films' coercive fields: 4.0 times as large on 9 values (mark 50%). This missed our marks. In clamped AlScN it's 6 times. Films switch by nuclei and moving walls. That slope's relative changes, against those of coercive fields: the changes are 39% off; 12 of 14 go the right way. This met our marks."], "members": [{"member": "Hf", "r²SCAN+rVV10": 580.8, "r²SCAN": 580.0, "PBEsol": 541.6, "LDA": 559.1, "HSE06": 575.3}, {"member": "Zr", "r²SCAN+rVV10": 552.5, "r²SCAN": 552.7, "PBEsol": 511.9, "LDA": 526.3, "HSE06": 544.6}, {"member": "Si", "r²SCAN+rVV10": 638.6, "r²SCAN": 636.7, "PBEsol": 599.9, "LDA": 618.0, "HSE06": 633.1}], "agreement": {"margin": 2.0, "all methods": {"on_each_member's_sign": {"agree": 3, "disagree": 0}, "on_each_pair's_order": {"agree": 3, "disagree": 0}}, "r²SCAN against r²SCAN+rVV10": {"on_each_member's_sign": {"agree": 3, "disagree": 0}, "on_each_pair's_order": {"agree": 3, "disagree": 0}, "mean_difference": -0.833, "mean_absolute_difference_as_percent_of_the_mean_size": 0.2, "mean_absolute_difference_in_changes_between_members_as_percent_of_their_mean_size": 2.4}, "PBEsol against r²SCAN+rVV10": {"on_each_member's_sign": {"agree": 3, "disagree": 0}, "on_each_pair's_order": {"agree": 3, "disagree": 0}, "mean_difference": -39.5, "mean_absolute_difference_as_percent_of_the_mean_size": 6.7, "mean_absolute_difference_in_changes_between_members_as_percent_of_their_mean_size": 2.2}, "LDA against r²SCAN+rVV10": {"on_each_member's_sign": {"agree": 3, "disagree": 0}, "on_each_pair's_order": {"agree": 3, "disagree": 0}, "mean_difference": -22.8, "mean_absolute_difference_as_percent_of_the_mean_size": 3.9, "mean_absolute_difference_in_changes_between_members_as_percent_of_their_mean_size": 6.5}, "HSE06 against r²SCAN+rVV10": {"on_each_member's_sign": {"agree": 3, "disagree": 0}, "on_each_pair's_order": {"agree": 3, "disagree": 0}, "mean_difference": -6.3, "mean_absolute_difference_as_percent_of_the_mean_size": 1.1, "mean_absolute_difference_in_changes_between_members_as_percent_of_their_mean_size": 2.8}}}, {"quantity": "the barrier on the lowest free path found, in meV per formula unit", "methods_and_checks": ["DFT, from structures that the learned potential PET-MAD proposed. Each semilocal functional has its own relaxations, and any other method is a single point on those of r²SCAN+rVV10. A film is a bulk cell, strained from its own composition's stress-free wurtzite phase. A barrier is its top over the starting state, so it leaves out the larger climb from any lower structure on the way. On a free path the rows of atoms needn't reverse in step, so its barrier depends on the cell's size. The main method is r²SCAN+rVV10. The other methods have only the saddle that is highest in the main one. Barriers have no measured values. The nearest checks against measurements follow, for r²SCAN+rVV10. The steepest slope of a uniform reversal's energy against its polarisation, in stress-free cells, against alloy films' coercive fields: 4.0 times as large on 9 values (mark 50%). This missed our marks. In clamped AlScN it's 6 times. Films switch by nuclei and moving walls. That slope's relative changes, against those of coercive fields: the changes are 39% off; 12 of 14 go the right way. This met our marks."], "members": [{"member": "Hf", "r²SCAN+rVV10": 83.8, "r²SCAN": 79.7, "PBEsol": 82.8, "LDA": 86.4, "HSE06": 79.9}, {"member": "Zr", "r²SCAN+rVV10": 71.6, "r²SCAN": 67.2, "PBEsol": 71.6, "LDA": 75.4, "HSE06": 67.5}, {"member": "Si", "r²SCAN+rVV10": 80.5, "r²SCAN": 76.2, "PBEsol": 80.0, "LDA": 83.5, "HSE06": 76.9}], "agreement": {"margin": 2.0, "all methods": {"on_each_member's_sign": {"agree": 3, "disagree": 0}, "on_each_pair's_order": {"agree": 3, "disagree": 0}}, "r²SCAN against r²SCAN+rVV10": {"on_each_member's_sign": {"agree": 3, "disagree": 0}, "on_each_pair's_order": {"agree": 3, "disagree": 0}, "mean_difference": -4.27, "mean_absolute_difference_as_percent_of_the_mean_size": 5.4, "mean_absolute_difference_in_changes_between_members_as_percent_of_their_mean_size": 2.5}, "PBEsol against r²SCAN+rVV10": {"on_each_member's_sign": {"agree": 3, "disagree": 0}, "on_each_pair's_order": {"agree": 3, "disagree": 0}, "mean_difference": -0.5, "mean_absolute_difference_as_percent_of_the_mean_size": 0.6, "mean_absolute_difference_in_changes_between_members_as_percent_of_their_mean_size": 8.2}, "LDA against r²SCAN+rVV10": {"on_each_member's_sign": {"agree": 3, "disagree": 0}, "on_each_pair's_order": {"agree": 3, "disagree": 0}, "mean_difference": 3.13, "mean_absolute_difference_as_percent_of_the_mean_size": 4.0, "mean_absolute_difference_in_changes_between_members_as_percent_of_their_mean_size": 9.8}, "HSE06 against r²SCAN+rVV10": {"on_each_member's_sign": {"agree": 3, "disagree": 0}, "on_each_pair's_order": {"agree": 3, "disagree": 0}, "mean_difference": -3.87, "mean_absolute_difference_as_percent_of_the_mean_size": 4.9, "mean_absolute_difference_in_changes_between_members_as_percent_of_their_mean_size": 4.1}}}, {"quantity": "the polarisation that reverses by the layered hexagonal structure, in μC/cm²", "methods_and_checks": ["DFT, from structures that the learned potential PET-MAD proposed. Each semilocal functional has its own relaxations, and any other method is a single point on those of r²SCAN+rVV10. A film is a bulk cell, strained from its own composition's stress-free wurtzite phase. The nearest checks against measurements follow, for r²SCAN+rVV10. The polarisation, against the remanent one of AlScN, AlBN, AlYN, AlGdN, GaScN and ZnMgO films: 7% off on 15 values (mark 10%); the changes are 37% off; 6 of 6 go the right way. This met our marks."], "members": [{"member": "Hf", "r²SCAN+rVV10": 143.1, "r²SCAN": 142.7, "PBEsol": 142.3, "LDA": 144.8}, {"member": "Zr", "r²SCAN+rVV10": 142.6, "r²SCAN": 142.4, "PBEsol": 141.8, "LDA": 143.8}, {"member": "Si", "r²SCAN+rVV10": 151.5, "r²SCAN": 151.0, "PBEsol": 150.7, "LDA": 153.3}], "agreement": {"margin": 0.3, "all methods": {"on_each_member's_sign": {"agree": 3, "disagree": 0}, "on_each_pair's_order": {"agree": 2, "disagree": 0, "too_close_to_tell": 1}}, "r²SCAN against r²SCAN+rVV10": {"on_each_member's_sign": {"agree": 3, "disagree": 0}, "on_each_pair's_order": {"agree": 2, "disagree": 0, "too_close_to_tell": 1}, "mean_difference": -0.367, "mean_absolute_difference_as_percent_of_the_mean_size": 0.3, "mean_absolute_difference_in_changes_between_members_as_percent_of_their_mean_size": 3.4}, "PBEsol against r²SCAN+rVV10": {"on_each_member's_sign": {"agree": 3, "disagree": 0}, "on_each_pair's_order": {"agree": 3, "disagree": 0}, "mean_difference": -0.8, "mean_absolute_difference_as_percent_of_the_mean_size": 0.5, "mean_absolute_difference_in_changes_between_members_as_percent_of_their_mean_size": 0.0}, "LDA against r²SCAN+rVV10": {"on_each_member's_sign": {"agree": 3, "disagree": 0}, "on_each_pair's_order": {"agree": 3, "disagree": 0}, "mean_difference": 1.57, "mean_absolute_difference_as_percent_of_the_mean_size": 1.1, "mean_absolute_difference_in_changes_between_members_as_percent_of_their_mean_size": 6.7}}}]}